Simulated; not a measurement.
{"formula": "Na4PaF10", "space_group": "P4/m", "property": "relaxed structure and formation energy", "method": {"name": "r²SCAN", "program": "dft", "known_error": "On compounds of Pa to Cm in our tests, with or without rVV10, it missed over 50 measured formation enthalpies by 0.07 to 0.08 eV per atom and 147 volumes by 2.2% on average. Its competing phases and elements may have used any of our builds. Put on one zero, their energies agreed within 0.13 meV per atom in nine of ten, but about one magnetic run in fifty ended in another state."}, "notes": ["A learned potential took the relaxation's first steps, and DFT finished it. No distortion of lower symmetry was looked for, except any that an order of spins or orbitals brings, so the crystal may be unstable against one.", "The values with spin–orbit coupling rest on a further run, with no atom moved and the spins started along c. All the others leave it out. With Pa to Cm we haven't tested the coupling's effect on the formation energy against measurement, and it can differ much between functionals and between programs.", "The hull is built from a list of measured and predicted phases of these elements, in the same method. Most of those were relaxed by a learned potential and then loosely by DFT, which in a few left the potential's cell as it was.", "In our tests the cohesive energies of Th to Cm missed by up to 1 eV per atom.", "A label such as Na1 counts that element's sites, in the structure's order.", "The formation energy is relative to bcc Na, tetragonal Pa and F₂ molecules.", "Our list of phases has no other structure of this formula, so none was compared.", "Few compounds of Pa have been made, so a missing competing phase is likelier than usual.", "Protactinium has no stable isotope, so this crystal is radioactive.", "Its gap is called direct or indirect in the zone of the magnetic cell, which is twice as large as the crystal's primitive cell and folds its bands.", "Where the moments lie on non-metals, the gap in r²SCAN can be far narrower than a hybrid functional's.", "r²SCAN can choose the wrong magnetic order, or give one to a crystal that really has none."], "caution": "Some of these results are doubtful; see the notes after them.", "structure": {"cell": {"a": 8.678, "c": 5.325}, "sites": [["Na", "4j", 0.1992, 0.4012, 0], ["Na", "4k", 0.1124, 0.711, 0.5], ["Pa", "1a", 0, 0, 0], ["Pa", "1d", 0.5, 0.5, 0.5], ["F", "4i", 0, 0.5, 0.3122], ["F", "8l", 0.0885, 0.1888, 0.2362], ["F", "8l", 0.3171, 0.5994, 0.2614]], "relaxed_in": "r²SCAN", "before_relaxation": {"source": "a calculated one from the Alexandria database", "space_group": "I4/m", "cell": {"a": 8.848, "c": 5.383}, "sites": [["Na", "8h", 0.1976, 0.4005, 0], ["Pa", "2a", 0, 0, 0], ["F", "4d", 0, 0.5, 0.25], ["F", "16i", 0.0966, 0.1815, 0.2362]]}}, "values": {"formation_energy_eV_per_atom": -3.265, "energy_above_hull_meV_per_atom": 20, "cohesive_energy_eV_per_atom": 4.56, "band_gap_eV": 1.98, "gap_is_direct": false, "least_direct_gap_eV": 2.0, "density_g_per_cm3": 4.25, "volume_Å3_per_atom": 13.37, "magnetic_order": "antiferromagnetic", "kind_of_order_is_decided_in_this_method": false, "net_moment_μB_per_formula_unit": 0.0, "formation_energy_with_spin_orbit_eV_per_atom": -3.273, "band_gap_with_spin_orbit_eV": 1.98, "dimensions_of_bonding": 3, "is_polar": false, "nearest_neighbours_Å": {"F–F": 2.0, "Pa–F": 2.2, "Na–F": 2.3}, "neighbours": {"Na1": "8 F at 2.35 to 2.55 Å [NaF₈ cube]", "Na2": "8 F at 2.30 to 2.40 Å [NaF₈ cube]", "Pa1 and Pa2": "8 F at 2.20 to 2.21 Å [PaF₈ cube]", "F1": "1 F at 2.00 Å and 4 Na (2 at 2.30 and 2 at 2.55 Å)", "F2 and F3": "1 Pa at 2.20 to 2.21 Å and 3 Na at 2.33 to 2.44 Å"}, "shortest_distances_of_other_pairs_Å": {"Na–Na": 3.74, "Na–Pa": 3.79}, "lowest_mixture_of_other_formulas": [{"formula": "Na3PaF8", "space_group": "I4/mmm", "share_of_atoms": 0.8, "formation_energy_eV_per_atom": -3.61, "structure_is_from": "the Materials Project"}, {"formula": "NaF", "space_group": "Fm-3m", "share_of_atoms": 0.133, "formation_energy_eV_per_atom": -2.951, "structure_is_from": "the Materials Project"}, {"formula": "F2", "space_group": "C2/c", "share_of_atoms": 0.067, "formation_energy_eV_per_atom": -0.048, "structure_is_from": "the Materials Project"}], "energy_above_that_mixture_meV_per_atom": 20}, "notes_on_the_results": {"notes": ["The lowest orders lie so close that the rougher and the final runs rank them differently, so the kind of order isn't decided.", "The crystal's relaxation began in space group I4/m with 15 atoms in the primitive cell, and didn't keep that symmetry.", "Through its 8 F, each Na shares edges with 9 Na and 3 Pa. Through its 8 F, each Pa shares edges with 12 Na.", "Against the structure on which the magnetic orders were first compared, the lowest one's relaxation strains the crystal by up to 1.4% and shifts atoms by up to 0.33 Å."]}, "run_times": {"relaxation_and_ground_state": ["The learned potential PET-MAD, first guess at the structure, which DFT may not use (15 atoms): 15 s on 4 vCPUs (AMD EPYC).", "r²SCAN single point, 4 runs (15 atoms): from 5 s (96 k-points, light settings) to 18 s (96 k-points, spin-polarised, light settings) on 4 vCPUs, summing to 48 s.", "r²SCAN single point, 14 runs (spin-polarised): from 8 s (15 atoms, 192 k-points, light settings) to 2.8 min (30 atoms, 320 k-points) on 16 vCPUs, summing to 12 min.", "r²SCAN relaxation, 3 runs (spin-polarised): from 26 s (15 atoms, 180 k-points, 6 steps) to 99 s (30 atoms, 60 k-points, 10 steps) on 16 vCPUs (Intel Xeon), summing to 3.4 min.", "r²SCAN single point with band energies, 3 runs (60 atoms, spin-polarised): from 23 s (8 k-points, bands at 8 k-points) to 1.7 min (160 k-points, bands at 17 k-points) on 16 vCPUs (Intel Xeon), summing to 3.4 min.", "r²SCAN+SOC single point with band energies (60 atoms, 8 k-points, bands at 8 k-points): 69 s on 16 vCPUs (Intel Xeon).", "Together these used 5.2 vCPU-hours."]}}